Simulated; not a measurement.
{"formula": "Ba2GeO2Te2", "space_group": "P2_1/m", "property": "orbital make-up of the electronic states", "method": {"name": "r²SCAN+rVV10, with Löwdin's projections of the states", "program": "our DFT code", "known_error": "In our tests on 61 crystals, our DFT code and VASP agreed within 0.05 eV on a centre and 1 point on a share nine times in ten, but another choice of orbitals often changes a share by 10 to 60% of itself, and typically moves a centre by 0.1 eV, or by 0.3 for an early metal's d and 0.7 for a metal's p."}, "notes": ["Our DFT code projects the states on free atoms' orbitals, made orthogonal by Löwdin's method, and our own script averages over energy, so counts and shares are approximate.", "A shell's centre is the mean energy of the middle 80% of its filled states, over all its element's atoms, and its marks are the means around their 10% and 90% points. Its count includes its share of the bonds, so a formally empty shell has one too.", "Energies are from the valence-band top, and states are counted down to −12 eV, or −17 for Ba 5p, Ge 4s and Te 5s. A shell may have gaps between its marks, so its centre is a mean and needn't be a level. Weight in a distant band can pull a mark far out, and the centre too.", "The shares of the highest filled and the lowest empty state are means over any states that are degenerate with them. Those within 0.3 eV can differ, since a flatter band nearby can outweigh that state.", "The rest of the states lies in shells that aren't named, such as most elements' outer s, or in no orbital, as between the atoms. Most metals' empty p shells aren't projected on, so their neighbours' counts and shares take in part of that weight.", "The empty d shell of Ba is projected on for the shares, and not for the counts.", "The d shell of Ba is wide enough to take in part of the neighbours' states, so its weight in the filled states can be too high.", "These states are calculated without spin–orbit coupling, which would split Ba 5p and Te 5p.", "The remaining notes are on the crystal's structure and ground state.", "Without spin–orbit coupling, a narrow gap in r²SCAN+rVV10 of a compound of Sb, Te, Hg or Tl can be too wide as well as too narrow.", "With spin–orbit coupling a gap in r²SCAN+rVV10 is usually too narrow, so it needn't be nearer the real one than the gap without."], "caution": "Some of these results are doubtful; see the notes after them.", "values": {"filled_shells": {"Ba 5p": {"electrons_per_atom": 5.9, "centre_eV": -12.73, "lower_mark_eV": -13.1, "upper_mark_eV": -12.2}, "Ge 4s": {"electrons_per_atom": 0.9, "centre_eV": -8.28, "lower_mark_eV": -11.0, "upper_mark_eV": -5.2}, "Ge 4p": {"electrons_per_atom": 1.7, "centre_eV": -4.93, "lower_mark_eV": -10.5, "upper_mark_eV": -2.2}, "O 2p": {"electrons_per_atom": 5.1, "centre_eV": -3.2, "lower_mark_eV": -5.2, "upper_mark_eV": -1.9}, "Te 5s": {"electrons_per_atom": 1.8, "centre_eV": -10.26, "lower_mark_eV": -11.5, "upper_mark_eV": -6.2}, "Te 5p": {"electrons_per_atom": 4.8, "centre_eV": -1.62, "lower_mark_eV": -4.1, "upper_mark_eV": -0.5}}, "shares_within_0.3_eV_of_the_valence_band_top_percent": {"Te 5p": 81, "Ba 5d": 8, "O 2p": 5, "Ge 4p": 2, "the rest": 3}, "shares_within_0.3_eV_of_the_conduction_band_bottom_percent": {"Te 5p": 29, "Ba 5d": 28, "Ge 4s": 19, "Ge 4p": 11, "O 2p": 5, "Te 5s": 2, "the rest": 6}, "shares_of_the_highest_filled_state_percent": {"Te 5p": 79, "Ba 5d": 11, "O 2p": 7, "Ge 4p": 1, "the rest": 2}, "shares_of_the_lowest_empty_state_percent": {"Ba 5d": 32, "Te 5p": 27, "Ge 4s": 19, "Ge 4p": 11, "O 2p": 4, "Te 5s": 2, "the rest": 5}}, "structure": {"cell": {"a": 7.107, "b": 6.452, "c": 8.261, "beta": 106.4}, "sites": [["Ba", "2e", 0.1547, 0.25, 0.0544], ["Ba", "2e", 0.1742, 0.25, 0.54], ["Ge", "2e", 0.7784, 0.25, 0.6922], ["O", "4f", 0.0577, 0.5331, 0.2697], ["Te", "2e", 0.6113, 0.25, 0.3763], ["Te", "2e", 0.6178, 0.25, 0.9305]], "relaxed_in": "r²SCAN+rVV10", "starting_structure": "a calculated one from the Open Quantum Materials Database"}, "ground_state": {"method": "r²SCAN+rVV10", "program": "our DFT code", "energy_above_hull_meV_per_atom": 82, "magnetic_order": "none"}, "notes_on_the_results": {"notes": ["What a shell has below the lowest energy that is counted, as in the 2s bands of N, O and F, is left out, so its count can be short. That limit may run through a band here, so the marks and centres of Ge 4p may depend on it.", "The highest energy at which Ba 5p holds most of the states is −12.38 eV, and the next band begins 1.05 eV above that."]}, "run_times": {"this_property": ["Our DFT code, r²SCAN+rVV10 single point with density of states, 2 runs (14 atoms, 4×4×4 k-mesh, 504-point k-mesh for the density of states): 37 to 46 s each on 16 vCPUs (AMD EPYC).", "Of these, the runs added for the analysis of the shells (methods run: r²SCAN+rVV10) used 12 vCPU-minutes.", "Of these, the runs added for the analysis of the band edges (methods run: r²SCAN+rVV10) used 9.9 vCPU-minutes.", "A calculation may also rest on runs that weren't added for it."]}}